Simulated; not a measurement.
{"formula": "CrNi6Pt2", "space_group": "C2/m", "property": "Bader charges", "method": {"name": "r²SCAN, with Bader's analysis of the density", "program": "our DFT code", "known_error": "In our tests on over 100 crystals, our DFT code's and VASP's mean charges of an element differed by 0.01 e in the median, and by about 0.3 e at most, in perchlorates, where our DFT code's match a calculation with all the electrons."}, "notes": ["Sites are numbered by element in the order of the structure's list, and are given only where an element's atoms differ by 0.05 e or more.", "A Bader charge is not an oxidation state: in a salt it's usually smaller, and in an alloy it also counts how the atoms share the space.", "Our own script averages the atoms' charges, and gives any maximum of the density on a bond between two like atoms of a non-metal or metalloid to those atoms.", "Electrons between the atoms, as in an electride, count as an atom's unless the density has a maximum there.", "The values leave out spin–orbit coupling.", "The remaining notes are on the crystal's structure and ground state.", "r²SCAN puts the magnetic metals Cr, Fe and Co too low in energy beside many of their compounds, so one that has been made can seem unstable, most of all where that element is among its competing phases.", "r²SCAN can give a metal moments that are too large, or that the real one lacks, and can choose the wrong order."], "values": {"mean_charges_e": {"Cr": 1.01, "Ni": 0.09, "Pt": -0.78}, "charges_of_unlike_sites_e": {"Ni1": 0.12, "Ni2": 0.1, "Ni3": 0.05}, "mean_basin_volumes_Å3": {"Cr": 9.3, "Ni": 10.8, "Pt": 17.1}}, "structure": {"cell": {"a": 10.931, "b": 3.593, "c": 5.804, "beta": 108.52}, "sites": [["Cr", "2a", 0, 0, 0], ["Ni", "4i", 0.1192, 0, 0.6806], ["Ni", "4i", 0.226, 0, 0.3284], ["Ni", "4i", 0.3285, 0, 1.0003], ["Pt", "4i", 0.442, 0, 0.6679]], "relaxed_in": "r²SCAN", "starting_structure": "a calculated one from the Alexandria database"}, "ground_state": {"method": "r²SCAN", "program": "our DFT code", "energy_above_hull_meV_per_atom": 66, "magnetic_order": "ferromagnetic"}, "run_times": {"this_property": ["Our DFT code, r²SCAN single point with Bader charges (9 atoms, 972 k-points, spin-polarised): 95 s on 16 vCPUs (AMD EPYC)."]}}